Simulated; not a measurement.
{"formula": "Mn3FeRh4", "space_group": "Pmmm", "property": "magnetocrystalline anisotropy and orbital moments", "method": {"name": "r²SCAN with spin–orbit coupling, in the projected form, by second variation, summed by tetrahedra", "program": "dft", "known_error": "On 20 ferromagnetic metals in our tests, given their measured structures and orders, it had the measured easy direction for 16 and the anisotropy constant within a factor of two for 10, but another order can reverse its sign. r²SCAN has no unique form for spins that can tilt. On 60 random magnets with small cells, in the DFT code but with smearing, older PAW data and coarser k-meshes, the spin–orbit part in its multicollinear form, which we trust less, differed from the projected form's by a median of 21%, and had the other sign for 6. In the projected form, second variation came within 10% of self-consistent runs for 56 of the 58 of those that had both."}, "notes": ["These values belong to the calculated collinear order, which may well not be the real one, and another order would have others.", "The anisotropy is for 0 K, and includes the dipolar energy. We haven't tested the orbital moments against measurements.", "The remaining notes are on the crystal's structure and ground state.", "r²SCAN puts the magnetic metals Cr, Fe and Co too low in energy beside many of their compounds, so one that has been made can seem unstable, most of all where that element is among its competing phases.", "r²SCAN can give a metal moments that are too large, or that the real one lacks, and can choose the wrong order.", "r²SCAN's large moments on Mn made several metals' volumes over 5% too large in our tests."], "caution": "The crystal's structure or ground state is in some doubt; see the notes after the results.", "values": {"anisotropy_constant_MJ_per_m3": 0.26, "anisotropy_energy_meV_per_magnetic_atom": 0.046, "easy_axis": "a", "hard_axis": "c", "direction_is_clear_of_the_k_point_error": true, "orbital_moments_μB": {"spins along a": {"Mn1": 0.017, "Mn2": 0.018, "Fe": 0.06, "Rh1": 0.016, "Rh2": 0.047, "Rh3": 0.038}, "spins along b": {"Mn1": 0.019, "Mn2": 0.021, "Fe": 0.061, "Rh1": 0.017, "Rh2": 0.044, "Rh3": 0.042}}}, "structure": {"cell": {"a": 3.065, "b": 4.252, "c": 8.525}, "sites": [["Mn", "1a", 0, 0, 0], ["Mn", "2r", 0, 0.5, 0.2494], ["Fe", "1c", 0, 0, 0.5], ["Rh", "1f", 0.5, 0.5, 0], ["Rh", "1h", 0.5, 0.5, 0.5], ["Rh", "2s", 0.5, 0, 0.2552]], "relaxed_in": "r²SCAN", "starting_structure": "a calculated one from the Alexandria database"}, "ground_state": {"method": "r²SCAN", "program": "dft", "energy_above_hull_meV_per_atom": 1, "magnetic_order": "antiferromagnetic", "kind_of_order_is_decided_in_this_method": false}, "notes_on_the_results": {"notes": ["In the calculated order, spins are opposed in half of the Mn1–Mn2 pairs at 3.01 Å and in none of the Fe–Mn2 pairs at 3.01 Å. An element's sites are numbered as they come in the structure. The real crystal's pattern can be another.", "Spin–orbit coupling is added to the collinear state by second variation. In r²SCAN the spin moments within atomic spheres are Mn1 ±3.93; Mn2 ±3.88; Fe ±3.49; Rh1 ±0.35; Rh2 ±0.92; Rh3 ±0.82 and ±0.56 μB. The magnetic atoms are taken to be those of Mn1, Mn2 and Fe.", "The easiest direction is a. Spins along b cost 0.046 meV per magnetic atom more, and along c, the hardest, 0.060. The barrier between the first two is K = 0.263 MJ/m³, to within about 0.035 from the k-points and how they are summed.", "In meV per magnetic atom, the energy along b less that along a is made of +0.0258 from spin–orbit coupling in second variation with smearing, +0.0025 from removing the smearing and +0.0173 from the dipolar fields between the atoms (without a sample's shape). Half the change in each element's spin–orbit energy is Mn +0.0352, Fe −0.0125, Rh −0.0031. That splits what two elements cause together equally between them, and would add up to the first part if second order were exact.", "Orbital moments are means over a site's atoms, projected on orthogonalised (Löwdin) atomic orbitals, in second variation, and positive where parallel to the atom's spin.", "The dipolar part is summed over the spin density of the run without spin–orbit coupling. It leaves out each atom's field on itself, taking an atom to be all the points that lie nearest to it. With touching spheres as the atoms, it would be +0.0170 meV per magnetic atom, in place of +0.0173.", "In its projected form, r²SCAN sees the spin density only along the direction that is being tested, so a tilt of the spins away from that direction has no exchange field.", "The finest k-mesh has 1,600 points. The directions' energies are summed on it by tetrahedra, which have no smearing but converge more slowly with the k-mesh. The density, the spin and orbital moments and the elements' shares have a Gaussian smearing of 0.1 eV. The PAW data and the cutoff, of 561 eV, are the defaults of the DFT code.", "The remaining notes are on the crystal's structure and ground state.", "In its magnetic order, a distortion shifts atoms by up to 0.02 Å, which is averaged out in the structure that is given.", "The ground state leaves out spin–orbit coupling, which is strong on Rh, and can change or remove the moments, and with them the order and any gap."]}, "run_times": {"this_property": ["r²SCAN single point (16 atoms, 200 k-points, spin-polarised): 38 s on 8 vCPUs (Intel Xeon).", "NumPy and SciPy, dipolar sum over the spin density: 5 s on 8 vCPUs (Intel Xeon).", "r²SCAN single point with force-theorem magnetic anisotropy, continued from the converged state (16 atoms, 200 k-points, 1,600-point k-mesh for the non-self-consistent bands, spin-polarised): 11 min on 8 vCPUs (Intel Xeon).", "Together these used 90 vCPU-minutes."]}}